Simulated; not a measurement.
{"formula": "BaSr3Ca8", "space_group": "Cm", "property": "plasma frequency and Fermi velocity", "method": {"name": "r²SCAN", "program": "The DFT code and BoltzTraP2 26.3.1", "known_error": "In our tests on 28 metals, its plasma frequencies missed the measured ones by 13% in the median and were mostly too high, most of all in the magnets Fe and FeSn, at 1.7 and 2.6 times the measured."}, "notes": ["BoltzTraP2 interpolated the bands from 787 irreducible k-points. The sums over the Fermi surface are at 300 K, without spin–orbit coupling. The plasma frequency is Drude's, unscreened. All electrons are taken to have one mean free path λ, which isn't calculated. Correlations that make electrons heavier are left out.", "These are the figures of the magnetic order that is given, and can change much with that order."], "values": {"plasma_frequency_eV": 0.85, "rms_fermi_velocity_1e5_m_per_s": 1.87, "resistivity_times_mean_free_path_1e-16_ohm_m2": 140, "lowest_plasma_frequency_eV": 0.76, "highest_plasma_frequency_eV": 0.97, "resistivity_times_mean_free_path_along_best_axis_1e-16_ohm_m2": 103, "resistivity_times_mean_free_path_along_worst_axis_1e-16_ohm_m2": 176, "spin_polarisation_of_current_percent": 6}, "structure": {"cell": {"a": 17.773, "b": 4.094, "c": 16.368, "beta": 103.36}, "sites": [["Ba", "2a", 0, 0, 0], ["Sr", "2a", 0.003, 0, 0.7497], ["Sr", "2a", 0.3401, 0, 0.335], ["Sr", "2a", 0.6647, 0, 0.4177], ["Ca", "2a", 0.0017, 0, 0.2469], ["Ca", "2a", 0.0022, 0, 0.5056], ["Ca", "2a", 0.3267, 0, 0.8284], ["Ca", "2a", 0.3295, 0, 0.0847], ["Ca", "2a", 0.3345, 0, 0.5847], ["Ca", "2a", 0.6713, 0, 0.1689], ["Ca", "2a", 0.671, 0, 0.666], ["Ca", "2a", 0.6761, 0, 0.9181]], "relaxed_in": "r²SCAN", "starting_structure": "a calculated one from the Alexandria database"}, "ground_state": {"method": "r²SCAN", "program": "dft", "energy_above_hull_meV_per_atom": null, "magnetic_order": "ferrimagnetic"}, "notes_on_the_results": {"notes": ["The plasma frequency is 0.97 eV along b, 0.81 along a and 0.76 normal to the ab plane, with a root mean square of 0.85.", "The resistivity times λ is 103 × 10⁻¹⁶ Ω m² along b, 164 at 2° from [10−1] and 176 at 7° from [101], with a harmonic mean of 140.", "The mean plasma frequency is 0.62 eV for the spin of the positive moments and 0.59 eV for the spin of the negative moments, which add in squares. In these sums the two spins have 0.20 and 0.18 states per eV and atom, with root-mean-square velocities of 1.87 and 1.86 × 10⁵ m/s. With one relaxation time, the current's spin polarisation is 6%, in favour of the spin of the positive moments.", "The remaining notes are on the crystal's structure and ground state.", "The spin density's absolute value adds up to 5.87 μB per formula unit, and the moments within atomic spheres, without their signs, to 0.04. Before it's relaxed, this state lies 27 meV per atom below the one without spin. DFT often gives a metal weak moments that the real one lacks, so this one's may not be real.", "The energy above the hull has no value, since the competing phases weren't searched for spins that no one atom holds, which could lower them too."]}, "run_times": {"this_property": ["r²SCAN single point with band energies, 2 runs (12 atoms, 144 k-points, spin-polarised): 14 min (bands at 43 k-points) and 26 min (bands at 111 k-points) on 4 vCPUs (Intel Xeon).", "r²SCAN single point with band energies, 5 runs (12 atoms, 144 k-points, spin-polarised): from 4.7 min to 8.5 min (both of those: bands at 320 k-points) on 16 vCPUs (Intel Xeon), summing to 35 min.", "BoltzTraP2, band interpolation and Boltzmann transport, 4 runs (12 atoms): from 5 s (26 bands, 111 irreducible k-points) to 10 s (26 bands, 787 irreducible k-points) on 4 vCPUs, summing to 27 s.", "Together these used 12 vCPU-hours."]}}